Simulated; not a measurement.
{"formula": "CsCrH3", "space_group": "P6_3/mmc", "property": "magnetic ground state among collinear orders", "method": {"name": "r²SCAN", "program": "dft", "known_error": "On metals of V to Ni other than oxides and halides in our tests, it told rightly whether a magnet has a net moment or is an antiferromagnet in 82 of 96, made strong magnets' net moments 14% too large on average, and gave moments to 13 of 22 that have no magnetic order. Its competing phases and elements may have used any of our builds. Put on one zero, their energies agreed within 0.13 meV per atom in nine of ten, but about one magnetic run in fifty ended in another state."}, "notes": ["The moments are spins alone, and a site's is that within a sphere whose radius is about 0.4 of its atom's shortest bond.", "Plain r²SCAN's moments in the antiferromagnetic metals that we tested were about right where the measured ones are large, but 1 to 2 μB too high where those are about 2 μB or less. Plain r²SCAN also gives moments, small or large, to many metals that have no magnetic order.", "r²SCAN puts the magnetic metals Cr, Fe and Co too low in energy beside many of their compounds, so this crystal's energy above the hull may be too high."], "caution": "Some of these results are doubtful; see the notes after them.", "structure": {"cell": {"a": 6.326, "c": 5.309}, "sites": [["Cs", "2c", "1/3", "2/3", 0.25], ["Cr", "2a", 0, 0, 0], ["H", "6h", 0.8787, 0.7574, 0.25]], "relaxed_in": "r²SCAN", "starting_structure": "a calculated one, made by putting other elements into a structure from the Materials Project or the Crystallography Open Database and relaxing it with the learned potential PET-OMat"}, "values": {"magnetic_order": "antiferromagnetic", "kind_of_order_is_decided_in_this_method": false, "net_moment_μB_per_formula_unit": 0.0, "site_moments_μB": {"Cr": [2.83, -2.83], "H": [0.03, -0.03]}, "list_of_orders": [{"order": "spins opposed in half of the Cr–Cr pairs at 2.52 Å and none at 6.40 Å", "energy_meV_per_magnetic_atom": -1.5}, {"order": "the ground state's order (spins opposed in none of the Cr–Cr pairs at 2.52 Å and 2/3 at 6.40 Å)", "energy_meV_per_magnetic_atom": 0.0}, {"order": "parallel spins", "energy_meV_per_magnetic_atom": 0}, {"order": "spins opposed in half of the Cr–Cr pairs at 2.52 Å and 2/3 at 6.40 Å", "energy_meV_per_magnetic_atom": 0.6}, {"order": "spins opposed in all of the Cr–Cr pairs at 2.52 Å and none at 6.40 Å (1.6 to 2.8 μB on Cr)", "energy_meV_per_magnetic_atom": 132}]}, "ground_state": {"method": "r²SCAN", "program": "dft", "energy_above_hull_meV_per_atom": 18}, "notes_on_the_results": {"notes": ["By their coarse meshes of k-points, the list's energies can be several meV off.", "The magnetic order is undecided, since the lowest states are too close to rank with confidence. One of them has a net moment of 4.0 μB per formula unit, and the values are for another. Spins are parallel out to 5.31 Å, and opposed in 2/3 of the Cr–Cr pairs at 6.33 Å and in 2/3 at 6.86 Å. The spins form alternating (100) layers, 5.5 Å apart.", "This is the lowest state found from 18 collinear starts. The list's distances and energies, per Cr, are from rougher runs with fewer k-points, on one structure from earlier in the search, far from the final one. With the two compared states relaxed and with the full k-points, this state lies 2.6 meV per Cr below parallel spins. The order that is lowest in the list ends 3.8 meV per Cr above this one. The list leaves out further states, from +252 up.", "By our own fit to the orders' energies, the couplings compete. So a non-collinear order, which this search leaves out, may be lower.", "The ground state's bands, in r²SCAN, touch or overlap only slightly, and that functional can close a real gap."]}}